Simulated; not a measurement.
{"formula": "LaCu7O12", "space_group": "Im-3", "property": "altermagnetism and spin splitting", "method": {"name": "r²SCAN", "program": "dft", "known_error": "Its classing of a given order agreed with a second analysis for all 137 antiferromagnets in our tests, so it is as sure as the calculated order and structure."}, "notes": ["The remaining notes are on the crystal's structure and ground state.", "r²SCAN can choose the wrong magnetic order, or give one to a crystal that really has none."], "caution": "The crystal's structure or ground state is in some doubt; see the notes after the results.", "values": {"is_altermagnet": false, "largest_spin_moment_within_a_sphere_μB": 0.75, "best_other_order_less_best_altermagnet_meV_per_magnetic_atom": -62}, "structure": {"cell": {"a": 7.291}, "sites": [["La", "2a", 0, 0, 0], ["Cu", "6b", 0, 0.5, 0.5], ["Cu", "8c", 0.25, 0.25, 0.25], ["O", "24g", 0, 0.1723, 0.3132]], "relaxed_in": "r²SCAN", "starting_structure": "a calculated one from the Alexandria database"}, "ground_state": {"method": "r²SCAN", "program": "dft", "energy_above_hull_meV_per_atom": 4, "magnetic_order": "antiferromagnetic"}, "notes_on_the_results": {"notes": ["In the calculated order, spins are opposed in all of the Cu2–Cu2 pairs at 3.65 Å and in none at 5.16 Å. An element's sites are numbered as they come in the structure. The real crystal's pattern can be another.", "It isn't an altermagnet, since a translation takes one spin's atoms to the other's, which makes the two spins' bands the same at every k-point. Of the orders that were searched, the best altermagnet lies 62 meV per Cu higher. That compares the best order of each sort on the structure and k-points of the search's rougher runs, and so leaves out what each gains by relaxing.", "The remaining notes are on the crystal's structure and ground state.", "Without a U, the gap in r²SCAN of a compound with moments on an open d shell can be several times too narrow."]}}